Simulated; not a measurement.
{"formula": "C22H32Cl2Cu2N6O10", "space_group": "P-1", "property": "orbital make-up of the electronic states", "method": {"name": "r²SCAN+rVV10, with Löwdin's projections of the states", "program": "our DFT code", "known_error": "In our tests on 61 crystals, our DFT code and VASP agreed within 0.05 eV on a centre and 1 point on a share nine times in ten, but another choice of orbitals often changes a share by 10 to 60% of itself, and typically moves a centre by 0.1 eV, or by 0.3 for an early metal's d and 0.7 for a metal's p."}, "notes": ["Our DFT code projects the states on free atoms' orbitals, made orthogonal by Löwdin's method, and our own script averages over energy, so counts and shares are approximate.", "A shell's centre is the mean energy of the middle 80% of its filled states, over all its element's atoms, and its marks are the means around their 10% and 90% points. Its count includes its share of the bonds, so a formally empty shell has one too.", "Energies are from the valence-band top, and states are counted down to −12 eV. A shell may have gaps between its marks, so its centre is a mean and needn't be a level. Weight in a distant band can pull a mark far out, and the centre too.", "The shares of the highest filled and the lowest empty state are means over any states that are degenerate with them. Those within 0.3 eV can differ, since a flatter band nearby can outweigh that state.", "The rest of the states lies in shells that aren't named, such as most elements' outer s, or in no orbital, as between the atoms. Most metals' empty p shells aren't projected on, so their neighbours' counts and shares take in part of that weight.", "The remaining notes are on the crystal's structure and ground state.", "Without a U, the gap in r²SCAN+rVV10 of a compound with moments on an open d shell can be several times too narrow.", "r²SCAN+rVV10 can choose the wrong magnetic order, or give one to a crystal that really has none."], "caution": "Some of these results are doubtful; see the notes after them.", "structure": {"cell": {"a": 7.127, "b": 8.532, "c": 10.71, "alpha": 92.99, "beta": 97.91, "gamma": 93.47}, "sites": [["N", "2i", 0.0255, 0.4419, 0.1271], ["N", "2i", 0.1337, 0.1103, 0.1952], ["N", "2i", 0.2811, 0.2398, 0.4223], ["H", "2i", 0.0303, 0.2729, 0.9798], ["H", "2i", 0.0082, 0.078, 0.1392], ["H", "2i", 0.0271, 0.9932, 0.3394], ["H", "2i", 0.0713, 0.4958, 0.8325], ["H", "2i", 0.0944, 0.7935, 0.4702], ["H", "2i", 0.1834, 0.7341, 0.9525], ["H", "2i", 0.1905, 0.8858, 0.2666], ["H", "2i", 0.2239, 0.889, 0.6908], ["H", "2i", 0.2379, 0.0975, 0.1395], ["H", "2i", 0.2283, 0.6329, 0.1674], ["H", "2i", 0.2763, 0.4909, 0.0509], ["H", "2i", 0.3293, 0.0127, 0.4839], ["H", "2i", 0.412, 0.718, 0.8318], ["H", "2i", 0.417, 0.2424, 0.6043], ["H", "2i", 0.4528, 0.072, 0.3594], ["H", "2i", 0.4585, 0.4458, 0.7534], ["Cu", "2i", 0.1475, 0.3316, 0.2779], ["C", "2i", 0.0741, 0.6559, 0.983], ["C", "2i", 0.1599, 0.0034, 0.2997], ["C", "2i", 0.1653, 0.5569, 0.0856], ["C", "2i", 0.1783, 0.7206, 0.5328], ["C", "2i", 0.2116, 0.5694, 0.4829], ["C", "2i", 0.2473, 0.7711, 0.6559], ["C", "2i", 0.3107, 0.4683, 0.5676], ["C", "2i", 0.3185, 0.0762, 0.3975], ["C", "2i", 0.3407, 0.3094, 0.5315], ["C", "2i", 0.3535, 0.6748, 0.7367], ["C", "2i", 0.3813, 0.5247, 0.6921], ["O", "2i", 0.1514, 0.5326, 0.3644], ["O", "2i", 0.1949, 0.2149, 0.7928], ["O", "2i", 0.2642, 0.0128, 0.9321], ["O", "2i", 0.4141, 0.2683, 0.9796], ["O", "2i", 0.496, 0.1086, 0.8103], ["Cl", "2i", 0.3431, 0.1516, 0.8785]], "relaxed_in": "r²SCAN+rVV10", "starting_structure": "a measured one from the Crystallography Open Database"}, "values": {"filled_shells": {"N 2p": {"electrons_per_atom": 3.7, "centre_eV": -5.81, "lower_mark_eV": -9.4, "upper_mark_eV": -2.0}, "H 1s": {"electrons_per_atom": 0.6, "centre_eV": -6.21, "lower_mark_eV": -10.2, "upper_mark_eV": -3.5}, "Cu 3d": {"electrons_per_atom": 9.3, "centre_eV": -2.61, "lower_mark_eV": -4.7, "upper_mark_eV": -1.4}, "C 2p": {"electrons_per_atom": 2.8, "centre_eV": -5.61, "lower_mark_eV": -9.5, "upper_mark_eV": -2.1}, "O 2p": {"electrons_per_atom": 4.7, "centre_eV": -4.35, "lower_mark_eV": -8.9, "upper_mark_eV": -1.9}, "Cl 3p": {"electrons_per_atom": 1.4, "centre_eV": -8.96, "lower_mark_eV": -9.2, "upper_mark_eV": -7.2}}, "shares_within_0.3_eV_of_the_valence_band_top_percent": {"C 2p": 29, "O 2p": 22, "N 2p": 21, "Cu 3d": 19, "H 1s": 3, "the rest": 6}, "shares_within_0.3_eV_of_the_conduction_band_bottom_percent": {"Cu 3d": 53, "N 2p": 22, "O 2p": 10, "C 2p": 3, "H 1s": 3, "the rest": 9}, "shares_of_the_highest_filled_state_percent": {"N 2p": 32, "Cu 3d": 29, "O 2p": 17, "C 2p": 10, "H 1s": 4, "the rest": 8}, "shares_of_the_lowest_empty_state_percent": {"Cu 3d": 53, "N 2p": 22, "O 2p": 10, "C 2p": 3, "H 1s": 3, "the rest": 9}}, "ground_state": {"method": "r²SCAN+rVV10", "program": "our DFT code", "energy_above_hull_meV_per_atom": 423, "magnetic_order": "antiferromagnetic"}, "notes_on_the_results": {"notes": ["What a shell has below the lowest energy that is counted, as in the 2s bands of N, O and F, is left out, so its count can be short. That limit may run through a band here, so the marks and centres of H 1s may depend on it."]}, "run_times": {"this_property": ["Our DFT code, r²SCAN+rVV10 single point with density of states (74 atoms, 36 k-points, 336-point k-mesh for the density of states, spin-polarised): 27 min on 16 vCPUs (Intel Xeon)."]}}